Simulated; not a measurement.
{"formula": "CaF2", "space_group": "Fm-3m", "property": "point defect", "of": {"defect": "F vacancy"}, "method": {"name": "HSE06 supercell at one k-point, with the atoms relaxed from where r²SCAN left them after a search in PBEsol, and corrected for its size, with r²SCAN's changes of energy in a larger supercell of 117 atoms", "program": "VASP 6.6.1, with our DFT code for the band gap and the permittivities, and pydefect 0.10.1 for the correction", "known_error": "Seven anion vacancies' levels were 0.5 eV from measured ones on average; those tests had no larger supercell and no relaxation in the hybrid."}, "notes": ["Charges from +1 to −1 were calculated, in a supercell of 60 atoms whose images lie 10.2 Å apart. There, at one mean-value k-point, away from Γ, VASP relaxed six defect structures with PBEsol, and then, with r²SCAN, the best at each charge that the defect held. A relaxation stops, often at its first step in the second functional, once it is predicted to gain under 4 meV more in the first or 8 meV in the second, and that gain is counted. One that runs out of steps may have up to 50 meV left. The size correction (after Kumagai and Oba) uses a static permittivity of 7.2.", "The remaining notes are on the crystal's structure and ground state.", "The gap of a halide in r²SCAN is typically 25 to 35% too narrow, by our tests."], "caution": "Some of these results are doubtful; see the notes after them.", "structure": {"cell": {"a": 5.44}, "sites": [["Ca", "4a", 0, 0, 0], ["F", "8c", 0.25, 0.25, 0.25]], "relaxed_in": "r²SCAN", "starting_structure": "a measured one from the Crystallography Open Database"}, "values": {"host_band_gap_eV": 9.45, "stable_charges": [1, 0, -1], "transition_levels": [{"charges": "+1/0", "above_valence_band_eV": 7.61, "below_conduction_band_eV": 1.84}, {"charges": "0/-1", "above_valence_band_eV": 8.55, "below_conduction_band_eV": 0.9}], "capture_of_a_carrier": {"charge_before": 0, "captures": "hole", "zero_phonon_line_eV": 7.61, "relaxation_energy_eV": 1.95, "mean_phonon_energy_meV": 38, "huang_rhys_factor": 50.8, "classical_barrier_to_nonradiative_capture_eV": 4.11, "emission_peak_if_radiative_eV": 5.66, "emission_width_at_300_K_eV": 0.81}}, "ground_state": {"method": "r²SCAN", "program": "our DFT code", "energy_above_hull_meV_per_atom": 0, "magnetic_order": "none"}, "notes_on_the_results": {"notes": ["VASP then relaxed the perfect cell and three of the defect's structures in HSE06, on the same lattice. The perfect cell's atoms hardly moved. The valence-band top is the perfect cell's highest level, moved by r²SCAN's step from its k-point to the true top, and the gap of 9.4 eV is HSE06's by our DFT code.", "With r²SCAN, VASP also relaxed the states that are stable or nearly so in a larger supercell, of 117 atoms whose images lie 12.8 Å apart, and corrected them likewise. That changed their energies by −0.01 eV at +1, 0.00 eV at 0 and 0.00 eV at −1. HSE06 wasn't run in that cell, and its energies at those charges are given the same changes.", "As the Fermi level rises through the gap, the defect's charge goes from +1 to 0, then −1. (+1/0) lies 7.61 eV above the valence-band top and 1.84 eV below the conduction-band bottom. (0/−1) lies 8.55 eV above the valence-band top and 0.90 eV below the conduction-band bottom.", "Counting from the valence-band top, the study from r²SCAN's energies, in the same gap, has (+1/0) at 7.44 eV; (0/−1) at 8.55 eV.", "At a charge of +1, its 4 nearest Ca (at first 2.36 Å away) move about 0.2 Å outwards, and its 6 nearest F (at first 2.72 Å away) move about 0.25 Å inwards. At a charge of 0, with one unpaired electron and 69% of the atoms' spin on four Ca, its 4 nearest Ca (at first 2.36 Å away) move by under 0.05 Å on average, and its 6 nearest F (at first 2.72 Å away) move by under 0.05 Å on average. At a charge of −1, its 4 nearest Ca (at first 2.36 Å away) move about 0.1 Å inwards, and its 6 nearest F (at first 2.72 Å away) move about 0.1 Å outwards.", "The defect's own relaxation in HSE06 gained 0.00 eV at +1, 0.00 eV at 0 and 0.01 eV at −1.", "At a charge of 0 the defect can capture a hole from the valence-band top, which frees 7.61 eV. The atoms then move, by 3.5 amu^½ Å in mass-weighted distance, and give 1.95 eV to phonons, so the emission peaks at 5.66 eV. Of that relaxation, 0.71 eV is the correction for the cell's size, mostly for the ions' polarisation beyond it. The motion and its forces are only those within the cell. By the forces that set off that motion, the phonons' mean energy is 38 meV, and so the Huang–Rhys factor is 51. That makes the band 0.64 eV wide at half its height in the cold, and 0.81 eV at 300 K. The two states' parabolas cross 4.1 eV up, which is the classical barrier to capture without light. Any error in HSE06's gap passes into these energies. Stiff modes rule the phonons' mean energy, so the Huang–Rhys factor is a lower bound. In our one test, HSE06 put the emission of C in GaN 0.6 eV too low.", "HSE06 often makes so wide a gap too narrow, by a few tenths of an eV or, in the widest, by over 2 eV, so levels may lie further from one edge or both than is given, and one just inside the true gap may be missed.", "The remaining notes are on the crystal's structure and ground state.", "Only estimates put some other structures of this formula higher, so one may still be lower. They rest partly on a stored DFT result in our DFT code's r²SCAN+rVV10, shifted by a fit to the scale of our DFT code's r²SCAN, and partly on a structure that a learned potential relaxed, and DFT didn't."]}, "run_times": {"this_property": ["Our DFT code, r²SCAN single point (3 atoms, 6×6×6 k-mesh): 3 s on 4 vCPUs (AMD EPYC).", "Our DFT code, HSE06 single point with band energies (3 atoms, 5×5×5 k-mesh, bands at 3 k-points): 5 s on 16 vCPUs (AMD EPYC).", "Our DFT code, r²SCAN single point with band energies (3 atoms, 432 k-points, bands at 4 k-points): 3 s on 4 vCPUs (AMD EPYC).", "Our DFT code, r²SCAN DFPT Γ-point phonons, permittivity and Born charges with their ground state (3 atoms, 6×6×6 k-mesh, 6×6×6 k-mesh for the density and further k-points of its own for the field's response): 6 s on 4 vCPUs (AMD EPYC).", "pydefect, finite-size charge corrections, 11 runs: 2 to 3 s each on 4 vCPUs, summing to 23 s.", "Its runs, timed or not, include those on the perfect crystal, and the semilocal search for the defect's structures."]}}